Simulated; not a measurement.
{"property": "formation energy and charge levels of a defect in a 2D semiconductor or insulator", "host": "monolayer SnS₂ (1T)", "formula": "SnS2", "defect": "Au on a site of Sn", "symbol": "Au_Sn", "series": ["Atoms on a site of Sn, in monolayer SnS₂, with what is put in changing", "Monolayers with Au on the site of a cation, with the host changing"], "method": "Plane-wave PAW DFT in our DFT code, on a free-standing monolayer that repeats only in its plane, with no symmetry and no vibrations. r²SCAN+rVV10 made 63 rough relaxations in a cell of 36 sites at one k-point, from different sites, remade bonds, random moves and net spins, and from the lowest neutral shapes among 120 relaxations in a learned potential. The search had no starts from the learned potential PET-MAD. In 3,051 other cases its starts gave a neutral form over 0.1 eV (4% of a typical gap) below the other first starts' in 1.0%, and such a form of another defect in 2.4%. That test covered only neutral states. r²SCAN+rVV10 relaxed the lowest few at each charge in the main cell of 108 sites at Γ, and HSE06, which has no dispersion here, relaxed the lowest few of those, and each charge's shape at the next. r²SCAN+rVV10 also tried HSE06's lowest. rev-vdW-DF2 relaxed only r²SCAN+rVV10's lowest, or failing that HSE06's. Each of these three functionals has its own lattice, which is held. Forces were brought under 0.025 eV/Å. The charges from −2 to +2 were tried. The screened hybrid is a single point on HSE06's structure. It is r²SCAN with a share of exact exchange that follows the sheet's calculated screening, from 13% at short range to 100% at long range. Spin–orbit coupling is only in the values that name it, which are single points with any moment along the normal. Each listed charge's lowest state in the main cell was tested by our DFT code's search for lower electronic states. A charged cell is corrected to a lone defect by our own form of the dielectric-slab correction (after Komsa and others, Phys. Rev. X 4, 031044), with r²SCAN+rVV10's static polarisabilities and the far atoms' potentials.", "lab_check_and_known_error": "This kind missed its lab check for levels, sites and ionisation energies, and passed it for the type of doping. The levels were measured by tunnelling in Mo and W dichalcogenides on substrates, while these sheets are free, and are themselves uncertain by 0.1 to 0.35 eV. With spin–orbit shifts added, HSE06's one-electron levels missed 21 measured depths by 0.30 eV on average (14% of the gap, against a mark of 10%), mostly by being shallower, and ordered 87% of clearly different pairs rightly. Its charge transition levels missed 12 by 0.29 eV (15%), the screened hybrid's by 0.27 (14%), and both ordered only 55% rightly. HSE06 had the measured type of doping in 24 of 26 cases, and the site, shape or spin in 10 of 14, some of them measured on thicker crystals, and two hosts' ionisation energies missed by 3% on average. Before doubtful measurements were set aside those were 25 of 29, 10 of 15 and, for three hosts, 6%. No formation energy was checked against a measurement. In r²SCAN+rVV10, and mostly in Mo and W dichalcogenides, a cell about twice as large moved formation energies and levels by 0.02 eV on average (under 1% of the mean energy or gap), though a shallow carrier's can move by 0.2. In that functional VASP repeated 49 formation energies to 0.02 eV on average (0.7% of their mean size), and 99 levels to under 0.01 eV (0.3% of the gap). In 59 cases from across this kind, a search with three times the starts found an HSE06 state that was over 0.1 eV lower (4% of a typical gap) at 10 of 195 charges, by up to 0.85 eV, though at none in a Mo or W dichalcogenide.", "definitions": "A defect counts as named while its guests stay near their sites and no other atom leaves its own by most of a bond. Other defects of the same atoms, such as swaps, weren't searched in full. Charge transition levels are thermodynamic, between the lowest shapes and spins found at each charge, and include the weakly screened energy of charging a sheet in vacuum. Of the band gaps, only the screened hybrid's and G₀W₀'s have that energy too, so a level just beyond another method's edge (a negative depth) can be inside a free sheet's gap. The screened hybrid's depths can be a few tenths of an eV too large, as its gap is mostly wider than G₀W₀'s and lacks spin–orbit coupling. A substrate or a dielectric would narrow the gap, and make donors and acceptors shallower. A carrier spreads over the cell if its mean weight on the outer half of the atoms is over 60% of that on all. A charge that is only such a carrier isn't counted, and a method that doesn't hold a charge has no value for its levels. A defect that is positive at mid-gap acts as a donor, and one that is negative as an acceptor, while a neutral one may still be a deep trap. There two charges are given where a level lies within 0.1 eV, and a neutral defect's spread carrier counts as given up. The screening length is 2π times the in-plane polarisability. One-electron levels are Kohn–Sham eigenvalues above that method's valence band, aligned by the far atoms with no charge correction. They're among the ten bands on either side of the last filled one, less those that spread over the cell. Without spin or spin–orbit coupling each holds two electrons. HSE06's solid reservoirs have r²SCAN+rVV10's cells, which are scaled to its own minimum unless they hold layers, chains or molecules. In a limit that is rich in one of the host's elements, the monolayer sets the other's, and no further compound is considered. A method in which the monolayer is unstable against its elements has no such limits. Heights count from the bent sheet, and nearest atoms are in Å from the defect's middle, with z along the normal. Moments are Hirshfeld's. A small v is a vacancy.", "notes": ["In r²SCAN+rVV10 the level to the charge +2 lies well inside the valence band, and isn't listed.", "At the charge -2, r²SCAN+rVV10 didn't hold a further electron at the defect."], "host_values": {"lattice_constants_Å": {"HSE06": [3.66], "r²SCAN+rVV10": [3.655], "rev-vdW-DF2": [3.683]}, "bonds_in_HSE06_Å": {"Sn–S": [2.56]}, "band_gap_eV": {"HSE06": 2.52, "screened hybrid": 3.58, "r²SCAN+rVV10": 1.95, "rev-vdW-DF2": 1.48, "r²SCAN+rVV10 with spin–orbit coupling": 1.96, "G₀W₀ from r²SCAN, on HSE06's structure": 3.38}, "valence_band_from_the_vacuum_eV": {"HSE06": -7.44, "screened hybrid": -8.03, "r²SCAN+rVV10": -7.11, "rev-vdW-DF2": -6.95, "r²SCAN+rVV10 with spin–orbit coupling": -7.11}, "static_screening_length_in_r²SCAN+rVV10_Å": 46.2, "carriers_trapped_by_the_perfect_sheet": {"about": "In the same cells and methods, the sheet with no defect was searched for a pair of holes or of electrons that traps itself, from joined atoms and broken bonds, and in HSE06 for a single carrier, from a few distortions. A positive depth means that they are lower trapped than in the band, and a negative one that the state is metastable. No barrier to trapping was calculated, and none of this was checked against a measurement.", "states": [{"carriers": "two holes", "structure_in_HSE06": "Of the host's atoms, these have drawn together: S–S from 3.66 to 2.11 Å. Of the host's atoms, these have drawn apart: S–Sn from 2.56 to 3.73 Å and S–Sn from 2.56 to 3.74 Å. The sheet bends by 0.2 Å across the cell.", "transition": "(+2/0)", "above_the_valence_band_eV": {"HSE06": 0.08, "screened hybrid": 0.51, "r²SCAN+rVV10": -0.37}}]}, "formation_energy_eV_per_formula_unit": {"HSE06": -1.36, "r²SCAN+rVV10": -1.38, "rev-vdW-DF2": -1.11}}, "formation_energy_when_neutral_eV": {"from fcc Au and α-Sn": {"HSE06": 2.47, "r²SCAN+rVV10": 2.39, "rev-vdW-DF2": 2.02}, "on the two limits": "They are lower bounds, since a guest's own compounds with the host's elements may form first, which can raise them by several eV.", "Sn-rich, with Au from fcc Au": {"HSE06": 2.47, "r²SCAN+rVV10": 2.39, "rev-vdW-DF2": 2.02}, "S-rich, with Au from fcc Au": {"HSE06": 1.11, "r²SCAN+rVV10": 1.01, "rev-vdW-DF2": 0.91}}, "charge_with_the_Fermi_level_at_mid_gap": {"HSE06": "0", "screened hybrid": "0", "r²SCAN+rVV10": "0", "rev-vdW-DF2": "+1 or 0"}, "charges_stable_within_the_gap": {"HSE06": [1, 0, -1], "screened hybrid": [1, 0, -1]}, "charge_transition_levels": [{"transition": "(+1/0)", "from_the_vacuum_eV": {"HSE06": -6.39, "screened hybrid": -6.48, "r²SCAN+rVV10": -6.34, "rev-vdW-DF2": -6.28, "r²SCAN+rVV10 with spin–orbit coupling": -6.3}, "above_the_valence_band_eV": {"HSE06": 1.05, "screened hybrid": 1.54, "r²SCAN+rVV10": 0.78, "rev-vdW-DF2": 0.66, "r²SCAN+rVV10 with spin–orbit coupling": 0.81}, "below_the_conduction_band_eV": {"HSE06": 1.48, "screened hybrid": 2.04, "r²SCAN+rVV10": 1.18, "rev-vdW-DF2": 0.82, "r²SCAN+rVV10 with spin–orbit coupling": 1.14}}, {"transition": "(0/-1)", "from_the_vacuum_eV": {"HSE06": -5.79, "screened hybrid": -5.8, "r²SCAN+rVV10": -5.61, "rev-vdW-DF2": -5.65, "r²SCAN+rVV10 with spin–orbit coupling": -5.58}, "above_the_valence_band_eV": {"HSE06": 1.65, "screened hybrid": 2.23, "r²SCAN+rVV10": 1.51, "rev-vdW-DF2": 1.3, "r²SCAN+rVV10 with spin–orbit coupling": 1.53}, "below_the_conduction_band_eV": {"HSE06": 0.87, "screened hybrid": 1.36, "r²SCAN+rVV10": 0.45, "rev-vdW-DF2": 0.19, "r²SCAN+rVV10 with spin–orbit coupling": 0.42}}], "agreement_of_the_methods": "HSE06, r²SCAN+rVV10 and rev-vdW-DF2 agree on the sign of the formation energy from the elements, and span 0.45 eV, or 18% of the largest. HSE06, screened hybrid, r²SCAN+rVV10 and rev-vdW-DF2 agree on its charge at mid-gap, though a level lies close to there. From the vacuum, the 4 functionals' (+1/0) levels span 0.20 eV, or 8% of HSE06's gap. From the vacuum, the 4 functionals' (0/-1) levels span 0.19 eV, or 8% of HSE06's gap.", "states": [{"charge": 1, "method": "HSE06", "net_spin_μB": 0, "structure": "One Au lies on a site of Sn, with 6 S at 2.42 Å.", "Bader_charges_e": ["Au +0.51"], "one_electron_levels_in_the_gap_eV": {"HSE06": ["1.96 (×2): empty, 74% on S, 22% on Au"], "r²SCAN+rVV10 with spin–orbit coupling": ["1.34 (×4): empty"]}, "charge_correction_eV": 0.6, "nearest_atoms": ["Au 0.00 0.00 0.00", "S 1.72 -0.99 1.37", "S 0.00 -1.99 -1.37", "S -1.72 0.99 -1.37", "S 0.00 1.99 1.38", "S 1.72 0.99 -1.38", "S -1.72 -0.99 1.38", "Sn -1.84 3.19 0.00", "Sn 1.84 3.19 0.00", "Sn 1.84 -3.19 0.00", "Sn 3.69 0.00 -0.01", "Sn -1.84 -3.19 0.00", "Sn -3.68 0.00 0.00"]}, {"charge": 0, "method": "HSE06", "net_spin_μB": 1, "structure": "One Au lies on a site of Sn, with 6 S at 2.40 (×4) and 2.70 (×2) Å.", "largest_moments_μB": ["S 0.30", "S 0.30", "Au 0.21"], "Bader_charges_e": ["Au +0.49"], "one_electron_levels_in_the_gap_eV": {"HSE06": ["0.70: up, filled, 79% on S, 18% on Au", "2.44: up, empty, 71% on S, 25% on Au", "0.12: down, filled, 92% on S, 6% on Sn", "1.99: down, empty, 75% on S, 21% on Au"], "r²SCAN+rVV10 with spin–orbit coupling": ["0.83: filled", "1.51: empty", "1.81: empty", "1.92: empty"]}, "nearest_atoms": ["Au 0.00 0.00 -0.01", "S -0.05 2.00 1.32", "S -1.76 -0.96 1.32", "S 1.76 0.96 -1.33", "S 0.05 -2.00 -1.33", "S 1.90 -1.10 1.56", "S -1.90 1.10 -1.57", "Sn 1.82 3.15 -0.01", "Sn -1.82 -3.15 0.00", "Sn 1.86 -3.16 0.11", "Sn 3.66 -0.03 0.11", "Sn -1.86 3.16 -0.12", "Sn -3.67 0.03 -0.12"]}, {"charge": -1, "method": "HSE06", "net_spin_μB": 0, "structure": "One Au lies on a site of Sn, with 4 S at 2.37 Å. From it, that site's other neighbours are 2 S at 3.09 Å. The sheet bends by 0.3 Å across the cell.", "Bader_charges_e": ["Au +0.46"], "one_electron_levels_in_the_gap_eV": {"HSE06": ["0.24: filled, 93% on S, 6% on Sn", "0.82: filled, 84% on S, 12% on Au"], "r²SCAN+rVV10 with spin–orbit coupling": ["0.08 (×2): filled", "0.33 (×2): filled", "1.01 (×2): filled"]}, "charge_correction_eV": 0.61, "nearest_atoms": ["Au 0.00 0.00 0.00", "S -0.13 2.02 1.23", "S -1.81 -0.90 1.23", "S 1.81 0.90 -1.24", "S 0.13 -2.02 -1.24", "S 2.13 -1.23 1.87", "S -2.13 1.23 -1.88", "Sn 1.80 3.12 0.00", "Sn -1.80 -3.12 0.00", "Sn -1.89 3.12 -0.33", "Sn 1.89 -3.12 0.33", "Sn 3.65 -0.07 0.33", "Sn -3.65 0.07 -0.33"]}], "lowest_neutral_shapes_of_the_search": [{"method": "r²SCAN+rVV10, roughly, in the small cell", "above_the_lowest_eV": 0.0, "net_spin_μB": 1, "structure": "One Au lies on a site of Sn, with 6 S at 2.42 (×4) and 2.69 (×2) Å."}, {"method": "r²SCAN+rVV10, roughly, in the small cell", "above_the_lowest_eV": 1.88, "net_spin_μB": 1, "structure": "One S lies 0.27 Å inwards and 1.04 Å sideways from a site of S, with 1 S at 2.02 Å, 1 Au at 2.63 Å and 1 Sn at 2.71 Å. From it, that site's other neighbours are 1 Sn at 3.57 Å. One Au lies 1.22 Å along the normal and 0.23 Å sideways from a site of Sn, with 4 S at 2.36, 2.39, 2.46 and 2.63 Å. From it, that site's other neighbours are 2 S at 3.32 and 3.71 Å. Those two sites are 2.58 Å apart. Of the host's atoms, these have drawn apart: S–Sn from 2.57 to 3.43 Å."}, {"method": "r²SCAN+rVV10, roughly, in the small cell", "above_the_lowest_eV": 2.44, "net_spin_μB": 1, "structure": "One S lies 0.89 Å inwards and 1.04 Å sideways from a site of S, with 1 S at 2.11 Å and 1 Sn at 2.54 Å. From it, that site's other neighbours are 1 Sn at 3.34 Å. One Au lies 1.85 Å along the normal and 0.77 Å sideways from a site of Sn, with 3 S at 2.28 (×2) and 2.85 Å. From it, that site's other neighbours are 2 S at 3.51 and 4.33 Å. Those two sites are 2.57 Å apart. The sheet bends by 0.2 Å across the cell."}], "run_times": ["r²SCAN+rVV10 single point in our DFT code (36 atoms): 12 s on 4 vCPUs (AMD EPYC).", "r²SCAN+rVV10 rough relaxations of the search, up to eight in turn, in our DFT code, 15 runs (36 atoms): 33 to 1,093 s each on 4 vCPUs (AMD EPYC 9755).", "relaxations with a learned potential, and not DFT (36 atoms): 6 s on one shared H100.", "r²SCAN+rVV10 single point in our DFT code, 5 runs (108 atoms): 27 to 162 s each on 16 vCPUs (AMD EPYC, AMD EPYC 9755).", "r²SCAN+rVV10 relaxation in our DFT code, 7 runs (108 atoms): 121 to 531 s each on 16 vCPUs (AMD EPYC 9755).", "HSE06 single point in our DFT code (108 atoms): 14 s on one H100.", "HSE06 relaxation in our DFT code, 7 runs (108 atoms): 12 to 27 s each on one H100.", "HSE06 search for a lower electronic state in our DFT code, 3 runs (108 atoms): 28 to 36 s each on one H100.", "r²SCAN+rVV10 search for a lower electronic state in our DFT code, 3 runs (108 atoms): 251 to 390 s each on 16 vCPUs (AMD EPYC 9755).", "screened hybrid single point in our DFT code (108 atoms): 26 s on one H200.", "screened hybrid single point with a search for a lower electronic state in our DFT code, 3 runs (108 atoms): 36 to 76 s each on one H100.", "rev-vdW-DF2 single point in our DFT code (108 atoms): 23 s on 16 vCPUs (AMD EPYC).", "rev-vdW-DF2 relaxation with a search for a lower electronic state in our DFT code, 3 runs (108 atoms): 91 to 258 s each on 16 vCPUs (AMD EPYC 9755).", "r²SCAN+rVV10 spin–orbit single point in our DFT code (108 atoms): 13 s on one H200.", "r²SCAN+rVV10 spin–orbit single point with a search for a lower electronic state in our DFT code, 3 runs (108 atoms): 15 to 25 s each on one H100."]}